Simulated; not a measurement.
{"series": "infrared bands: elimination from an adsorbed fragment, as the crystal changes (reaction: GeH₃* → GeH* + H₂(g); face: (110); cover of the other sites: H; site: two bonded surface atoms)", "what_changes": "the crystal", "about": "These values are gathered from the members' own records, and the series may have further members that aren't given here. A pair of members is compared in the methods that have both. The methods disagree on it if two put it in opposite orders, each by more than any stated margin, and it's otherwise too close to tell if one is within that margin. Signs are counted likewise. A percentage is null where the mean size is within the margin. Agreement between methods doesn't show that they're right.", "quantities": [{"quantity": "the harmonic wavenumber of the mean M–H stretch of MH, after the step, in cm⁻¹", "methods_and_checks": ["Plane-wave PAW DFT on slabs in VASP 6.6.1, with each method's force constants at its own minimum, for the atoms around the named group alone. In the quantity's name, M stands for an added group's central atom, A for one of the face's own atoms other than C, N, O or a chalcogen, and Hal for a halogen. A mean is over r²SCAN+rVV10's modes of that motion, by our code's assignment, whatever their phase or intensity, so neither it nor a highest mode need be where a member's band peaks. The other methods' modes are matched to those. Anharmonicity, which these values lack, lowers a stretch of H by about 4%, or more if it's hydrogen-bonded. Against 31 measured bands of groups on semiconductors, r²SCAN+rVV10's wavenumbers (with anharmonicity for stretches of H, and otherwise harmonic) are a median 0.6% off, or 12 cm⁻¹, with 12 too high. 30 are within 6%, and the worst is 7% off. Of 23 differences of 20 cm⁻¹ or more between like bands, 23 have the right sign, and their median error is 30%. That passed our marks, which were a median of 2.5%, nine in ten within 6%, four signs in five, and differences to 50%."], "members": [{"member": "Ge, at two bonded surface atoms (Ge–GeH₃ and Ge–H)", "note": "Here it's the mean Ge–H stretch of GeH on two Ge. Its own record lists a doubt.", "r²SCAN+rVV10": 1912.0, "rev-vdW-DF2": 1812.0, "PBEsol": 1810.0}, {"member": "Si, at two bonded surface atoms (Si–GeH₃ and Si–H)", "note": "Here it's the mean Ge–H stretch of GeH on Si.", "r²SCAN+rVV10": 1950.0, "rev-vdW-DF2": 1855.0, "PBEsol": 1864.0}], "agreement": {"margin": 10.0, "all methods": {"on_each_member's_sign": {"agree": 2, "disagree": 0}, "on_each_pair's_order": {"agree": 1, "disagree": 0}}, "rev-vdW-DF2 against r²SCAN+rVV10": {"on_each_member's_sign": {"agree": 2, "disagree": 0}, "on_each_pair's_order": {"agree": 1, "disagree": 0}, "mean_difference": -97.5, "mean_absolute_difference_as_percent_of_the_mean_size": 5.0, "mean_absolute_difference_in_changes_between_members_as_percent_of_their_mean_size": 13.2}, "PBEsol against r²SCAN+rVV10": {"on_each_member's_sign": {"agree": 2, "disagree": 0}, "on_each_pair's_order": {"agree": 1, "disagree": 0}, "mean_difference": -94.0, "mean_absolute_difference_as_percent_of_the_mean_size": 4.9, "mean_absolute_difference_in_changes_between_members_as_percent_of_their_mean_size": 42.1}}}]}